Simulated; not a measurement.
{"formula": "InP", "space_group": "F-43m", "property": "relaxed structure and ground state", "method": {"name": "AM05", "program": "VASP 6.6.1", "in_general": "The crystal is relaxed with density functional theory in VASP, a plane-wave PAW code, using AM05, a GGA functional, with spin. DFT starts from a learned potential's guess (PET-MAD or PET-OMat) where that lies near the starting structure, and from the starting structure too where the guess goes far. A few collinear magnetic orders are tried wherever a moment survives, and the relaxation keeps the starting symmetry unless such an order lowers it. All this is at 0 K, for perfectly ordered crystals, without zero-point energy, spin–orbit coupling, a Hubbard U or long-range dispersion forces. VASP gives the energies, forces and stresses, and our own optimiser moves the atoms and the cell, with the stress corrected for the finite cutoff."}, "structure": {"cell": {"a": 5.886}, "sites": [["In", "4a", 0, 0, 0], ["P", "4c", 0.25, 0.25, 0.25]], "relaxed_in": "AM05", "starting_structure": "a measured one from the Crystallography Open Database", "before_relaxation": {"space_group": "F-43m", "cell": {"a": 5.869}, "sites": [["In", "4a", 0, 0, 0], ["P", "4c", 0.25, 0.25, 0.25]]}}, "values": {"volume_Å3_per_atom": 25.5, "density_g_per_cm3": 4.75, "formation_energy_eV_per_atom": -0.217, "band_gap_eV": 0.63, "least_direct_gap_eV": 0.63, "magnetic_order": "none"}, "measured": ["Measured at an unlisted temperature: a = 5.869 Å (Wyckoff, Crystal Structures, volume 1, 1963; COD 9008852). The relaxed volume is 0.9% larger."], "notes_on_the_results": {"notes": ["Relaxed InP: space group F-43m, 2 atoms in the primitive cell, 25.50 Å³ per atom, 4.75 g/cm³", "Neighbours: In has 4 P at 2.55 Å [InP₄ tetrahedron]. P has 4 In at 2.55 Å.", "Formation energy: −0.217 eV per atom, from tetragonal In (space group I4/mmm) and black P (space group Cmce; measured enthalpies start from red P or else from white P, which lies higher).", "Magnetism: no moments survive from a start with parallel spins.", "Band gap (AM05): 0.63 eV, direct, at Γ."]}, "run_times": {"this_calculation": ["VASP, AM05 single point, 2 runs (2 atoms): 11 s (5×5×5 k-mesh, spin-polarised, light settings) and 11 s (7×7×7 k-mesh) on 16 vCPUs (AMD EPYC).", "The learned potential PET-OMat, finite-difference Hessian to precondition DFT's relaxation (2 atoms): 9 s on 4 vCPUs (AMD EPYC).", "VASP, AM05 relaxation (2 atoms, 6×6×6 k-mesh, 3 steps): 21 s on 16 vCPUs (Intel Xeon).", "VASP, AM05 single point with band energies (2 atoms, 7×7×7 k-mesh, bands at 98 k-points): 21 s on 16 vCPUs (Intel Xeon).", "Together these used 18 vCPU-minutes."]}}